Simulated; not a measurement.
{"formula": "LaAgOTe", "space_group": "P4/nmm", "property": "electric field gradients and quadrupole couplings", "method": {"name": "r²SCAN", "program": "dft", "known_error": "In our tests on 74 crystals, 83 quadrupole couplings of various elements lay typically 10% from the measured ones, and within 25% four times in five, though small ones can be far off."}, "notes": ["The gradients are for atoms at rest. Vzz is the tensor's principal value of largest size. A coupling is the size of eQVzz/h, for the isotope's tabulated quadrupole moment Q (Stone, IAEA, INDC(NDS)-0833, 2021).", "Spin–orbit coupling is left out, which can move the gradients at and beside Te. In our tests it moved some heavy elements' by next to nothing, and Bi's in Bi₂Se₃ by over half.", "The remaining notes are on the crystal's structure and ground state.", "r²SCAN puts Cu's and Ag's filled d levels too high, so such a compound's gap is typically 0.6 to 1.1 eV too narrow, and can close.", "With spin–orbit coupling a gap in r²SCAN is usually too narrow, so it needn't be nearer the real one than the gap without."], "values": {"sites": {"Ag": {"Vzz_1e21_V_per_m2": -1.88, "asymmetry": 0.0}, "La": {"Vzz_1e21_V_per_m2": 12.4, "asymmetry": 0.0, "Vzz_axis": "along c", "isotope": "139La", "quadrupole_coupling_size_MHz": 61.9, "highest_NQR_line_MHz": 13.3}, "O": {"Vzz_1e21_V_per_m2": 0.09, "asymmetry": 0.0, "isotope": "17O", "quadrupole_coupling_size_MHz": 0.055, "highest_NQR_line_MHz": 0.017}, "Te": {"Vzz_1e21_V_per_m2": 16.8, "asymmetry": 0.0}}}, "structure": {"origin_choice": 2, "cell": {"a": 4.236, "c": 9.983}, "sites": [["Ag", "2a", 0.75, 0.25, 0], ["La", "2c", 0.25, 0.25, 0.3838], ["O", "2b", 0.75, 0.25, 0.5], ["Te", "2c", 0.25, 0.25, 0.802]], "relaxed_in": "r²SCAN", "starting_structure": "a calculated one, made by putting other elements into a structure from the Materials Project or the Crystallography Open Database and relaxing it with the learned potential PET-OMat"}, "ground_state": {"method": "r²SCAN", "program": "dft", "energy_above_hull_meV_per_atom": 0, "magnetic_order": "none"}, "run_times": {"this_property": ["r²SCAN single point with electric field gradients (8 atoms, 256 k-points): 12 s on 4 vCPUs (AMD EPYC)."]}}